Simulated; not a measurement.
{"formula": "Li3In2(PO4)3", "space_group": "R-3", "property": "spin–orbit splittings at the band edges", "method": {"name": "r²SCAN with spin–orbit coupling", "program": "dft", "known_error": "In our tests on 11 semiconductors with no atom heavier than tellurium, r²SCAN's split-off energies were typically 5% under the measured ones (in Carrier and Wei, arXiv:cond-mat/0403409), while its gaps are usually too narrow, and its spin splittings have had only one test against measurement (Sakano et al., arXiv:1205.3005)."}, "notes": ["The bands, and so the gap, were made self-consistent with spin–orbit coupling, with no atom moved.", "The crystal has an inversion, which with time reversal keeps every level twofold, so no band's spins are split.", "Coordinates of k are in the reciprocal axes of the conventional cell.", "The remaining notes are on the crystal's structure and ground state.", "The gap in r²SCAN is typically 20 to 30% too narrow, by our tests."], "values": {"r²SCAN_gap_without_the_coupling_eV": 4.75, "r²SCAN_gap_with_the_coupling_eV": 4.75, "valence_top_at": "near k = (0.42, −0.37, 1.29)", "conduction_bottom_at": "Γ", "valence_spin_splitting_meV": 0, "valence_spin_splitting_coefficient_α_eV_Å": 0, "conduction_spin_splitting_meV": 0, "conduction_spin_splitting_coefficient_α_eV_Å": 0}, "structure": {"cell": {"a": 8.535, "c": 23.322}, "sites": [["Li", "18f", 0.0193, 0.3781, 0.2137], ["In", "6c", 0, 0, 0.1544], ["In", "6c", 0, 0, 0.3539], ["P", "18f", 0.0007, 0.7033, 0.2489], ["O", "18f", 0.0051, 0.7988, 0.3033], ["O", "18f", 0.0652, 0.8388, 0.5878], ["O", "18f", 0.0783, 0.5684, 0.8654], ["O", "18f", 0.0931, 0.5645, 0.563]], "relaxed_in": "r²SCAN", "starting_structure": "a calculated one from the Materials Project"}, "ground_state": {"method": "r²SCAN", "program": "dft", "energy_above_hull_meV_per_atom": 8, "magnetic_order": "none"}, "notes_on_the_results": {"notes": ["Without the coupling, neither edge is a threefold level that lies clear of the other bands, so no split-off energy is given."]}, "run_times": {"this_property": ["r²SCAN+SOC single point with band energies (40 atoms, 25 k-points, with a search for the band edges over many further k-points): 36 s on 16 vCPUs (AMD EPYC)."]}}